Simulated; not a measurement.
{"formula": "ZnSb2H4F16", "space_group": "P-1", "property": "relaxed structure and formation energy", "method": {"name": "r²SCAN+rVV10", "program": "dft", "known_error": "On molecular and organic crystals with hydrogen in our tests, none with a Hubbard U, it put 14 formation energies 0.1 eV per atom below their measured enthalpies, and made volumes 5% too small, on average. Its competing phases and elements may have used any of our builds. Put on one zero, their energies agreed within 0.13 meV per atom in nine of ten, but about one magnetic run in fifty ended in another state."}, "notes": ["The values with spin–orbit coupling rest on a further run, with no atom moved. All the others leave it out.", "The hull is built from a list of measured and predicted phases of these elements, in the same method. Most of those were relaxed by a learned potential and then loosely by DFT, which in a few left the potential's cell as it was.", "A label such as H1 counts that element's sites, in the structure's order.", "The formation energy is relative to hcp Zn, rhombohedral Sb, H₂ molecules and F₂ molecules.", "Our list of phases has no other structure of this formula, so none was compared.", "The gap of a halide in r²SCAN+rVV10 is typically 25 to 35% too narrow, by our tests."], "values": {"formation_energy_eV_per_atom": -2.24, "energy_above_hull_meV_per_atom": 0, "cohesive_energy_eV_per_atom": 3.58, "band_gap_eV": 5.46, "gap_is_direct": false, "least_direct_gap_eV": 5.49, "density_g_per_cm3": 3.92, "volume_Å3_per_atom": 11.38, "magnetic_order": "none", "formation_energy_with_spin_orbit_eV_per_atom": -2.236, "band_gap_with_spin_orbit_eV": 5.46, "least_direct_gap_with_spin_orbit_eV": 5.49, "dimensions_of_bonding": 1, "is_polar": false, "nearest_neighbours_Å": {"H–F": 0.96, "Sb–F": 1.86, "Zn–F": 2.0}, "neighbours": {"Zn": "6 F (2 at 2.00, 2 at 2.03 and 2 at 2.04 Å) [ZnF₆ octahedron]", "Sb": "6 F at 1.86 to 1.95 Å [SbF₆ octahedron, angles 86 to 95°]", "H1": "1 F at 0.96 Å, facing 1 F at 1.59 Å (F–H···F 170°)", "H2": "1 F at 0.98 Å, facing 1 F at 1.45 Å (F–H···F 171°)", "F1": "1 H at 0.96 Å", "F2": "1 H at 0.98 Å and 1 Zn at 2.00 Å", "F3": "1 H at 1.59 Å (bonded to another atom) and 1 Sb at 1.91 Å", "F4 and F5": "1 Sb at 1.94 to 1.95 Å and 1 Zn at 2.03 to 2.04 Å (Sb–F–Zn 138 to 140°)", "F6, F7 and F8": "1 Sb at 1.86 to 1.87 Å"}, "shortest_distances_of_other_pairs_Å": {"Zn–Sb": 3.72}, "lowest_mixture_of_other_formulas": [{"formula": "ZnSb2F12", "space_group": "P-1", "share_of_atoms": 0.652, "formation_energy_eV_per_atom": -2.533, "structure_is_by_analogy": true}, {"formula": "HF", "space_group": "Cmc2_1", "share_of_atoms": 0.348, "formation_energy_eV_per_atom": -1.678, "structure_is_from": "our own calculations"}], "energy_above_that_mixture_meV_per_atom": -4}, "structure": {"cell": {"a": 4.983, "b": 5.897, "c": 8.991, "alpha": 96.24, "beta": 94.58, "gamma": 91.13}, "sites": [["Zn", "1a", 0, 0, 0], ["Sb", "2i", 0.4517, 0.6902, 0.7432], ["H", "2i", 0.028, 0.7643, 0.4632], ["H", "2i", 0.0819, 0.792, 0.2396], ["F", "2i", 0.0591, 0.1832, 0.6249], ["F", "2i", 0.1553, 0.7889, 0.1412], ["F", "2i", 0.1225, 0.6727, 0.6178], ["F", "2i", 0.2253, 0.2611, 0.1204], ["F", "2i", 0.3054, 0.9461, 0.8645], ["F", "2i", 0.3019, 0.5039, 0.8713], ["F", "2i", 0.3976, 0.5592, 0.3628], ["F", "2i", 0.405, 0.1016, 0.3727]], "relaxed_in": "r²SCAN+rVV10", "before_relaxation": {"source": "a guess, made by putting other elements into another crystal's structure, and relaxing or resizing it with learned potentials", "space_group": "P-1", "cell": {"a": 5.109, "b": 6.215, "c": 9.148, "alpha": 92.96, "beta": 92.44, "gamma": 92.25}, "sites": [["Zn", "1a", 0, 0, 0], ["Sb", "2i", 0.463, 0.723, 0.7464], ["H", "2i", 0.0368, 0.7514, 0.4581], ["H", "2i", 0.0702, 0.7735, 0.2327], ["F", "2i", 0.0617, 0.2233, 0.6297], ["F", "2i", 0.1394, 0.782, 0.135], ["F", "2i", 0.1594, 0.7055, 0.6162], ["F", "2i", 0.2418, 0.2333, 0.1115], ["F", "2i", 0.2944, 0.9507, 0.86], ["F", "2i", 0.3039, 0.529, 0.8683], ["F", "2i", 0.367, 0.4964, 0.3558], ["F", "2i", 0.381, 0.062, 0.3611]]}}, "notes_on_the_results": {"notes": ["DFT reaches this structure both by itself and after a learned potential has taken the relaxation's first steps. No distortion of lower symmetry was looked for, except any that an order of spins or orbitals brings, so the crystal may be unstable against one.", "Through its 6 F, Zn shares corners with 4 Sb. Through its 6 F, Sb shares corners with 2 Zn.", "The strongest bonds, judged by their lengths, form chains and separate HF groups, and the shortest contact between those is H–F at 1.45 Å. Between atoms other than H it is F–F at 2.43 Å.", "No moments survive from a start with parallel spins.", "The band gap is indirect, from the zone-boundary point k = (0.5, 0.5, −0.5) to Γ. The least direct gap lies at Γ. Here k is in the reciprocal axes of the conventional cell."]}, "run_times": {"relaxation_and_ground_state": ["The learned potential PET-MAD, first guess at the structure, which DFT may not use (23 atoms): 16 s on 4 vCPUs (Intel Xeon).", "r²SCAN+rVV10 single point, 2 runs (23 atoms, 36 k-points, spin-polarised): 8 to 11 s each on 16 vCPUs.", "r²SCAN+rVV10 single point (23 atoms, 24 k-points): 7 s on 4 vCPUs (AMD EPYC).", "r²SCAN+rVV10 relaxation, 4 runs (23 atoms): from 7 s (24 k-points, 3 steps) to 15 s (36 k-points, 9 steps) on 16 vCPUs (AMD EPYC), summing to 40 s.", "r²SCAN+rVV10 single point with band energies, 2 runs (23 atoms, 36 k-points): 7 s (bands at 37 k-points) and 9 s (bands at 155 k-points) on 16 vCPUs.", "r²SCAN+rVV10+SOC single point with band energies (23 atoms, 24 k-points, bands at 14 k-points): 12 s on 16 vCPUs (AMD EPYC).", "Together these used 25 vCPU-minutes."]}}